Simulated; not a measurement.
{"kind": "the pinning of a ferroelectric domain wall by a point defect", "material": "AlN", "phase": "wurtzite (P6₃mc), whose non-polar parent has flat hexagonal layers. That phase is assumed, and needn't be the stable one, nor switch in practice", "condition": "on its own relaxed lattice", "wall": "180° wall on (21-30), an IDB* with a kink every 2½ cells, whose step moves those kinks", "defect": "Sc in place of Al paired with a vacancy of N, with a charge of +1", "site": "at (0.333, 0.667, 0) and (0.333, 0.667, 0.5) of the non-polar parent's cell", "method": "Plane-wave PAW DFT at 0 K, with no applied field and no zero-point energy, in our DFT code, whose builds are named with the runs below. The main method is r²SCAN+rVV10, on whose forces the structures were relaxed. The periodic cell has 216 sites and two walls, and is 27 Å long. Its vectors are held at the clean cell's, midway through a step. The defect repeats every 8.2 Å along the wall, one to 82 Å², and every energy is for that area. A uniform background balances its charge, with no correction. Its images make a charged sheet, whose field can attract a wall that is more polarisable than a domain. One wall was put at 8 places, 1.0 Å apart. At each, the defect began on its own site, wherever the switching had carried that, and its diffusion wasn't searched. Deep in a domain the defect lies 8.5 Å or more from either wall. Each time DFT relaxed it, the learned potential PET-MAD then relaxed 11 shaken copies, and DFT tried the lowest other forms that it found, and those from the wall's other places, if any. A wall's stated distance leaves out any slide or lean of under a fifth of a step. At its lowest place, the host's moves and any empty site count from a clean cell whose wall lies only about there, which can shift them by 0.1 Å or more. A climbing elastic band joins each place to the next. It began on the clean wall's path, and on another too where PET-MAD found a lower one from other orders of the moving rows. The values in r²SCAN, PBEsol, LDA and HSE06 are single points on the main method's structures, stretched to each one's own lattice, which tend to agree better than separate relaxations would. Our DFT code's energies are on a shifted 2×2×1 k-mesh, at a cutoff of 540 eV (510 in HSE06). Its search for lower electronic states was on for each of those points. They began as closed shells, and all of the main method's were also tested with spin.", "numerical_checks": "For 55 cases in AlN, GaN and ZnO, a cell of 1.5 or 2 times the area, with longer columns, changed 54 bindings by 0.012 eV on average (7% of their mean size, and 0.15 eV at most, though some under 0.04 eV rose by half or more), and one by 0.22 eV, or 46% (GaN's N vacancy with a charge of +3, which took another form in the wider cell). But the barrier through the defect, less the clean wall's, fell in 46 of the 47 that have one, on average by about 100% of its mean size, and in nine enough to change its sign. For three defects in PbTiO₃, at 2.25 times the area, those two changes were 27% and 87%. For six at HfO₂'s Pbca wall, at twice the area, they were 7% and 104%, and for a charged vacancy the second changed sign. At another of HfO₂'s (010) walls three bindings fell by 8 to 38%, most for a charged vacancy that had held the wall partway through a step. So barriers, and such bindings, hold only for the cell that is named. Other walls of fluorites, and the niobates, hadn't been compared so. In 16 cases VASP's bindings on the same structures differed by 4% on average. Three times as many shaken copies changed none of 15 defects in AlN, HfO₂ and PbTiO₃ by over 1 meV, but shakes can miss a lower form altogether. Only fluorites can have had such starts, and the method says if they did. ", "series": ["The 180° wall on (21-30), an IDB* with a kink every 2½ cells, whose step moves those kinks, in AlN, on its own relaxed lattice, with a defect at (0.333, 0.667, 0) and (0.333, 0.667, 0.5) of the non-polar parent's cell, in a supercell of 216 sites, changing the defect"], "lab_check": "No measured barrier or binding energy was found, nor any directly measured wall energy, so those are unchecked. The main method met five of six marks on walls' structure and gap, which were set beforehand. At GaN's (10-10) wall one domain's Ga layers lie 7.5 pm along c from the other's N layers, against a measured 8 ± 1 (7% less), and the wall expands by 4.7 pm, against 0 ± 4, which is the miss (1.7% of the planes' spacing; Labat et al., doi:10.1021/acsnano.5b03857). That plane is lower than (11-20), as is seen. The gap there is unchanged within 0.4%, where luminescence suggests a fall of 0.55% (arXiv:1607.04036). That met its mark only barely, so small changes of a gap shouldn't be trusted. In GaN with 31% Sc, the steps between facing columns are 2% larger for the metals, and 15% smaller for N, than those imaged in a film that its authors modelled at that share (arXiv:2312.08645).", "frame": "The wall lies in the xy plane, with the domain A above it and B below, and a step moves it upwards, so that B grows. From the non-polar parent, A's cations are shifted against its anions towards +x, and B's towards −x, and at a 90° wall both towards +z as well. A row is a line of atoms along x.", "meanings": "The binding energy is how far the lowest of the wall's places lies below the defect deep in the domain that it prefers. It's about zero or negative for a defect that repels the wall. The highest climb is the largest rise from any place to a later one as the wall passes, where steps beyond those calculated are taken to have the clean barrier.", "binding_energy_eV": {"r²SCAN+rVV10": 0.223, "r²SCAN": 0.214, "PBEsol": 0.242, "LDA": 0.256, "HSE06": 0.243}, "energy_deep_in_B_less_that_deep_in_A_eV": {"r²SCAN+rVV10": 0.219, "r²SCAN": 0.211, "PBEsol": 0.178, "LDA": 0.189, "HSE06": 0.199}, "clean_wall's_barrier_eV": {"r²SCAN+rVV10": 1.025, "r²SCAN": 1.027, "PBEsol": 0.94, "LDA": 0.976, "HSE06": 1.011}, "barrier_of_the_step_through_the_defect_upwards_and_downwards_eV": {"r²SCAN+rVV10": [0.61, 0.591], "r²SCAN": [0.623, 0.605], "PBEsol": [0.532, 0.525], "LDA": [0.549, 0.548], "HSE06": [0.616, 0.596]}, "highest_climb_to_pass_the_defect_upwards_and_downwards_eV": {"r²SCAN+rVV10": [1.588, 1.248], "r²SCAN": [1.581, 1.241], "PBEsol": [1.448, 1.182], "LDA": [1.515, 1.232], "HSE06": [1.577, 1.255]}, "agreement": "The methods agree on the sign of the defect's binding energy to the wall, and span 16% of the largest value. The methods agree on the sign of the barrier of the step through the defect, as the mean of its two directions, less the clean wall's, and span 5% of the largest value. The methods agree on the sign of the highest climb to pass the defect, in the harder direction, less the clean wall's barrier, and span 10% of the largest value.", "as_the_wall_passes": {"states": ["defect deep in A", "wall 3.4 Å below the pair's middle", "top of band 1", "wall 2.4 Å below the pair's middle", "top of band 2", "wall 1.4 Å below the pair's middle", "top of band 3", "wall 0.3 Å below the pair's middle", "top of band 4", "wall 0.7 Å above the pair's middle", "top of band 5", "wall 1.7 Å above the pair's middle", "top of band 6", "wall 2.7 Å above the pair's middle", "top of band 7", "wall 3.7 Å above the pair's middle", "defect deep in B"], "energies_eV": {"r²SCAN+rVV10": [0.0, -0.049, 0.991, 0.027, 0.964, -0.223, 0.807, -0.174, 0.436, -0.156, 1.1, 0.291, 1.365, 0.297, 1.32, 0.205, 0.219], "r²SCAN": [0.0, -0.05, 0.993, 0.029, 0.971, -0.214, 0.819, -0.163, 0.46, -0.144, 1.108, 0.29, 1.367, 0.293, 1.318, 0.196, 0.211], "PBEsol": [0.0, -0.038, 0.916, 0.018, 0.848, -0.242, 0.703, -0.203, 0.329, -0.197, 0.956, 0.225, 1.206, 0.238, 1.176, 0.168, 0.178], "LDA": [0.0, -0.039, 0.952, 0.019, 0.883, -0.256, 0.727, -0.214, 0.336, -0.212, 0.985, 0.241, 1.259, 0.253, 1.228, 0.179, 0.189], "HSE06": [0.0, -0.047, 0.977, 0.028, 0.944, -0.243, 0.773, -0.192, 0.424, -0.172, 1.073, 0.275, 1.334, 0.278, 1.286, 0.185, 0.199]}}, "in_r²SCAN+rVV10": {"clean_wall_energy_mJ_per_m2": 292, "single_domain": {"lattice_Å": {"a": 3.104, "c": 4.973}, "change_of_polarisation_as_the_wall_passes_by_Berry_phases_µC_per_cm2": 269.7}, "deep_in_A": {"Sc in place of Al": {"distances_to_the_nearest_counter_ions_Å": [2.01, 2.01, 2.02, 3.01, 3.6], "Bader_charge": 1.8}, "a vacancy of N": {"distances_of_the_nearest_counter_ions_from_the_empty_site_Å": [1.9, 1.95, 1.97, 1.97, 3.12]}, "from_the_first_part_to_the_second_Å": [1.9, 0.0, 0.0], "furthest_move_of_a_host_atom": "N, by 0.13 Å"}, "deep_in_B": {"Sc in place of Al": {"distances_to_the_nearest_counter_ions_Å": [2.03, 2.03, 2.04, 2.09, 3.59], "Bader_charge": 1.88}, "a vacancy of N": {"distances_of_the_nearest_counter_ions_from_the_empty_site_Å": [1.95, 1.97, 1.97, 2.13, 3.07]}, "from_the_first_part_to_the_second_Å": [3.07, 0.0, 0.0], "furthest_move_of_a_host_atom": "Al, by 0.23 Å"}, "at_the_lowest_of_the_wall's_places": {"Sc in place of Al": {"distances_to_the_nearest_counter_ions_Å": [2.0, 2.0, 2.01, 2.43, 3.53], "Bader_charge": 1.85}, "a vacancy of N": {"distances_of_the_nearest_counter_ions_from_the_empty_site_Å": [1.86, 1.88, 1.94, 2.37, 3.11]}, "from_the_first_part_to_the_second_Å": [2.37, 0.03, 0.05], "furthest_move_of_a_host_atom": "N, by 0.20 Å"}}, "from_the_last_filled_level_to_the_first_empty_one_on_the_k-mesh_deep_in_A_deep_in_B_and_at_the_lowest_place_eV": {"about": "The charged sheet bends the bands across this cell, which can narrow these by 1 eV or more, and in a squat cell its images can widen them. So they're neither the crystal's gap nor a lone defect's level.", "r²SCAN+rVV10": [3.23, 3.63, 3.57], "HSE06": [3.89, 4.18, 4.22], "with_the_walls_and_no_defect": {"r²SCAN+rVV10": 5.59, "HSE06": 6.35}}, "structure_in_r²SCAN+rVV10": {"about": "The atoms within 3.9 Å of the first-named part of the defect at the lowest of the wall's places, in Å from it.", "atoms": ["Sc 0.000 0.000 0.000", "N -0.178 1.955 0.400", "N -0.182 -1.276 1.535", "N 0.413 -0.606 -1.871", "N -2.433 0.021 0.048", "Al -2.061 1.874 0.392", "Al -2.066 -1.216 1.478", "Al 2.272 -0.595 -1.780", "Al -0.204 -2.334 -2.130", "Al 0.457 -2.955 1.078", "Al 0.457 3.008 -0.983", "Al -0.214 0.625 -3.134", "Al 0.457 2.378 2.104", "Al 0.452 -0.588 3.144", "Al -2.683 -0.586 -1.770", "Al 2.955 1.762 0.358", "Al 2.949 -1.158 1.390", "N -0.106 -3.471 -0.638", "N -0.140 1.179 3.423", "N 0.361 2.360 -2.749", "N -2.117 -2.312 -2.079", "N -2.099 0.611 -3.071", "N 2.353 -2.903 1.039", "N 2.374 2.936 -0.968"]}, "run_times": ["r²SCAN+rVV10 relaxation of the unit cell in our DFT code, with starts or steps proposed by the learned potential PET-MAD, and its Berry phases (4 atoms): 26 s on 8 vCPUs (AMD EPYC).", "r²SCAN+rVV10 relaxations and elastic bands of a clean wall in our DFT code, with starts or steps proposed by the learned potential PET-MAD (108 atoms): 710 s on 8 vCPUs (AMD EPYC).", "r²SCAN+rVV10 single points in our DFT code, with a search for lower electronic states, 2 runs (108 to 216 atoms): 142 to 404 s each on 8 vCPUs (AMD EPYC).", "r²SCAN+rVV10 relaxations and elastic bands of the clean wall in the defect's cell, in our DFT code, with starts or steps proposed by the learned potential PET-MAD (216 atoms): 2,170 s on 16 vCPUs (AMD EPYC).", "r²SCAN+rVV10 relaxations of the defect with the wall at one place, in our DFT code, with starts or steps proposed by the learned potential PET-MAD, 10 runs (215 atoms): 84 to 177 s each on 16 vCPUs (AMD EPYC).", "r²SCAN+rVV10 relaxations in our DFT code, where the defect's forms at the wall's places differed, from each other's (215 atoms): 173 s on 16 vCPUs (AMD EPYC).", "r²SCAN+rVV10 elastic bands of one step of the wall, in our DFT code, with starts or steps proposed by the learned potential PET-MAD, 7 runs (215 atoms): 378 to 853 s each on 16 vCPUs (AMD EPYC).", "r²SCAN relaxation of the unit cell in our DFT code, with starts or steps proposed by the learned potential PET-MAD, and its Berry phases (4 atoms): 22 s on 8 vCPUs (AMD EPYC).", "r²SCAN single points in our DFT code, with a search for lower electronic states (216 atoms): 356 s on 8 vCPUs (AMD EPYC).", "PBEsol relaxation of the unit cell in our DFT code, with starts or steps proposed by the learned potential PET-MAD, and its Berry phases (4 atoms): 20 s on 8 vCPUs (AMD EPYC).", "PBEsol single points in our DFT code, with a search for lower electronic states (216 atoms): 223 s on 8 vCPUs (AMD EPYC).", "LDA relaxation of the unit cell in our DFT code, with starts or steps proposed by the learned potential PET-MAD, and its Berry phases (4 atoms): 17 s on 8 vCPUs (AMD EPYC).", "LDA single points in our DFT code, with a search for lower electronic states (216 atoms): 212 s on 8 vCPUs (AMD EPYC).", "HSE06 relaxation of the unit cell in our DFT code, with starts or steps proposed by the learned potential PET-MAD (4 atoms): 19 s on 8 vCPUs (AMD EPYC).", "HSE06 single points in our DFT code, with a search for lower electronic states, 2 runs (215 to 216 atoms): 95 to 179 s each on one H200.", "r²SCAN+rVV10 single points in our DFT code, with a search for lower electronic states (215 atoms): 3,380 s on 16 vCPUs (AMD EPYC).", "r²SCAN single points in our DFT code, with a search for lower electronic states (215 atoms): 1,007 s on 16 vCPUs (AMD EPYC).", "PBEsol single points in our DFT code, with a search for lower electronic states (215 atoms): 1,036 s on 16 vCPUs (Intel Xeon).", "LDA single points in our DFT code, with a search for lower electronic states (215 atoms): 229 s on 16 vCPUs (AMD EPYC)."]}